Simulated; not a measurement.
{"formula": "Al2O3", "space_group": "C2/m", "property": "core-level binding energy in X-ray photoemission", "of": {"line": "Al 2p3/2"}, "method": {"name": "HSE06 without the valence electrons' spin–orbit coupling, with a core electron taken out of one atom in a supercell of 60 atoms, and the valence electrons relaxed (ΔSCF)", "program": "dft", "known_error": "In our tests without moments, this calculation in HSE06 missed 25 measured lines of B to Ti by 0.45 eV on average, mostly on the low side."}, "notes": ["The hole leaves the supercell charged. The DFT code adds 0.84 eV for its periodic images, with the electrons' permittivity of 3.0 that it gives in r²SCAN.", "Counted from the valence band's top, an energy tells as much of that top as of the atom's charge, and a spectrum that is counted from the Fermi level would lie higher.", "The sites of Al are numbered as the structure lists them, and a value without a site is the mean over its atoms.", "The energies are the calculation's own, with no measured line to set their scale. In the supercell, the DFT code's search for a lower state of the electrons was off. Satellites, vibrations and surfaces are left out.", "The remaining notes are on the crystal's structure and ground state.", "A real form can lie above another if it is made at high pressure or temperature. DFT can also misrank two forms, as r²SCAN puts rutile above anatase, and hcp Co above bcc.", "The gap in r²SCAN is typically 20 to 30% too narrow, by our tests."], "values": {"binding_energy_from_the_valence_band_top_eV": 71.27, "binding_energy_from_the_valence_band_top_by_site_eV": {"Al1": 71.17, "Al2": 71.38}, "counted_from": "the valence band's top"}, "structure": {"cell": {"a": 11.809, "b": 2.91, "c": 5.62, "beta": 104.05}, "sites": [["Al", "4i", 0.0904, 0, 0.2957], ["Al", "4i", 0.342, 0, 0.1828], ["O", "4i", 0.1606, 0, 0.6089], ["O", "4i", 0.1735, 0, 0.067], ["O", "4i", 0.4952, 0, 0.7573]], "relaxed_in": "r²SCAN", "starting_structure": "a measured one from the Crystallography Open Database"}, "ground_state": {"method": "r²SCAN", "program": "dft", "energy_above_hull_meV_per_atom": 21, "magnetic_order": "none"}, "notes_on_the_results": {"notes": ["The same calculation in plain r²SCAN gives a mean of 73.67 eV. Part of that difference is the core's own, and alike in all of the element's crystals.", "The remaining notes are on the crystal's structure and ground state.", "The crystal lies 21 meV per atom above another structure of this formula, a measured one (COD 2300448) in space group R-3c."]}, "run_times": {"this_property": ["HSE06 single point (10 atoms, 48 k-points): 4 s on 16 vCPUs (AMD EPYC).", "r²SCAN DFPT permittivity and Born charges with their ground state (10 atoms, 96 k-points, 96-point k-mesh for the density and further k-points of its own for the field's response): 4 s on 16 vCPUs (AMD EPYC).", "pydefect, image-charge correction: 1 s on 4 vCPUs (AMD EPYC).", "HSE06 ΔSCF core-level binding energy from a ground state and a spin-polarised core-hole run, 2 runs (60 atoms, 8 k-points): 4.4 to 4.7 min each on 16 vCPUs (AMD EPYC).", "r²SCAN single point (10 atoms, 48 k-points): 3 s on 4 vCPUs (AMD EPYC).", "r²SCAN ΔSCF core-level binding energy from a ground state and a spin-polarised core-hole run, 2 runs (60 atoms, 8 k-points): 16 to 18 s each on 16 vCPUs (AMD EPYC).", "Together these used 2.6 vCPU-hours."]}}